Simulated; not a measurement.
{"series": "Core levels after adsorption of the compounds MH4 on bare NiSi(010), in the setting Pnma, whose b is the shortest axis", "what_changes": "the central atom M", "about": "These values are gathered from the members' own records, and the series may have further members that aren't given here. A pair of members is compared in the methods that have both. The methods disagree on it if two put it in opposite orders, each by more than any stated margin, and it's otherwise too close to tell if one is within that margin. Signs are counted likewise. A percentage is null where the mean size is within the margin. Agreement between methods doesn't show that they're right.", "quantities": [{"quantity": "shift of the named atom's line from the free molecule's, in eV", "methods_and_checks": ["Plane-wave PAW DFT in VASP 6.6.1, as the difference of total energies with and without a core hole, corrected on a surface for the hole's periodic images. Each functional takes the same structure, which r²SCAN+rVV10 in our DFT code relaxed, mostly from a learned potential's proposal. Each element's binding energies are tied to one measured line, so the functionals' agreement on their size shows little, and it's their changes between members that test them. The runs have a frozen core, and on our test molecules r²SCAN's 2p shifts of Al, Si, P and S were on average 6 to 7% larger than all-electron PySCF's, by up to 0.6 eV, and some metals' were off by as large a share or more. A small shift whose initial- and final-state parts nearly cancel can be off by a larger one. A member with unlike atoms of an element gives the sort that its note names. Unless the quantity names an element, that atom can be of another element from one member to the next, as the one that binds comes first. Outside metals each face has its own zero, its vacuum level, so a change of binding energy between faces includes that of their potentials, and spectra wouldn't show it as it stands. Members can differ in their site and coverage, and their own records have the known errors."], "members": [{"member": "SiH4", "note": "2p3/2 of Si in SiH4, bonded to 4 H, and to 2 Ni of the surface; counted from free SiH4's Si bonded to 4 H; its sort is unchecked against measurements", "r²SCAN": -2.22, "RPBE": -2.37, "PBEsol": -2.18}, {"member": "GeH4", "note": "3d5/2 of Ge in GeH4, bonded to 4 H, and to 2 Ni of the surface; counted from free GeH4's Ge bonded to 4 H; its own record has a doubt; its sort is unchecked against measurements", "r²SCAN": -2.26, "RPBE": -2.37, "PBEsol": -2.22}], "agreement": {"margin": 0.1, "all methods": {"on_each_member's_sign": {"agree": 2, "disagree": 0}, "on_each_pair's_order": {"agree": 0, "disagree": 0, "too_close_to_tell": 1}}, "RPBE against r²SCAN": {"on_each_member's_sign": {"agree": 2, "disagree": 0}, "on_each_pair's_order": {"agree": 0, "disagree": 0, "too_close_to_tell": 1}, "mean_difference": -0.13, "mean_absolute_difference_as_percent_of_the_mean_size": 5.8, "mean_absolute_difference_in_changes_between_members_as_percent_of_their_mean_size": null}, "PBEsol against r²SCAN": {"on_each_member's_sign": {"agree": 2, "disagree": 0}, "on_each_pair's_order": {"agree": 0, "disagree": 0, "too_close_to_tell": 1}, "mean_difference": 0.04, "mean_absolute_difference_as_percent_of_the_mean_size": 1.8, "mean_absolute_difference_in_changes_between_members_as_percent_of_their_mean_size": null}}}, {"quantity": "shift from the substrate's own line, of a surface atom that the species has changed, in eV", "methods_and_checks": ["Plane-wave PAW DFT in VASP 6.6.1, as the difference of total energies with and without a core hole, corrected on a surface for the hole's periodic images. Each functional takes the same structure, which r²SCAN+rVV10 in our DFT code relaxed, mostly from a learned potential's proposal. Each element's binding energies are tied to one measured line, so the functionals' agreement on their size shows little, and it's their changes between members that test them. The runs have a frozen core, and on our test molecules r²SCAN's 2p shifts of Al, Si, P and S were on average 6 to 7% larger than all-electron PySCF's, by up to 0.6 eV, and some metals' were off by as large a share or more. A small shift whose initial- and final-state parts nearly cancel can be off by a larger one. A member with unlike atoms of an element gives the sort that its note names. Unless the quantity names an element, that atom can be of another element from one member to the next, as the one that binds comes first. Outside metals each face has its own zero, its vacuum level, so a change of binding energy between faces includes that of their potentials, and spectra wouldn't show it as it stands. Members can differ in their site and coverage, and their own records have the known errors."], "members": [{"member": "SiH4", "note": "2p3/2 of surface Ni bonded to H and 5 Si, and to Si of the species; its sort is unchecked against measurements", "r²SCAN": -0.51, "RPBE": -0.48, "PBEsol": -0.46}, {"member": "GeH4", "note": "2p3/2 of surface Ni bonded to H and 4 Si, and to Ge of the species; its own record has a doubt; its sort is unchecked against measurements", "r²SCAN": -0.22, "RPBE": -0.22, "PBEsol": -0.22}], "agreement": {"margin": 0.1, "all methods": {"on_each_member's_sign": {"agree": 2, "disagree": 0}, "on_each_pair's_order": {"agree": 1, "disagree": 0}}, "RPBE against r²SCAN": {"on_each_member's_sign": {"agree": 2, "disagree": 0}, "on_each_pair's_order": {"agree": 1, "disagree": 0}, "mean_difference": 0.015, "mean_absolute_difference_as_percent_of_the_mean_size": 4.1, "mean_absolute_difference_in_changes_between_members_as_percent_of_their_mean_size": 10.3}, "PBEsol against r²SCAN": {"on_each_member's_sign": {"agree": 2, "disagree": 0}, "on_each_pair's_order": {"agree": 1, "disagree": 0}, "mean_difference": 0.025, "mean_absolute_difference_as_percent_of_the_mean_size": 6.8, "mean_absolute_difference_in_changes_between_members_as_percent_of_their_mean_size": 17.2}}}]}